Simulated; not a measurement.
{"formula": "Bi6ZnO4(AsO4)4", "space_group": "P1", "property": "refractive index and optical absorption", "method": {"name": "r²SCAN by independent particles, moved to HSE06's gap, without excitons, local fields, phonons or spin–orbit coupling", "program": "dft", "known_error": "In our tests on 54 crystals with direct gaps over 1.2 eV, it missed the refractive index measured below the gap by 3% on average, while Abbe numbers were about a quarter too high, and absorption near the edge was often only half the measured."}, "notes": ["If p, d or f levels of Bi form a band edge, spin–orbit coupling mixes them, which can brighten a weak or forbidden transition, though not one that parity forbids, and can shrink the spread between polarisations.", "The onsets share the error of HSE06's gap. In our tests on 56 compounds of Tl, Pb or Bi, HSE06 without spin–orbit coupling missed the measured gap by 0.5 eV on average, and was usually too wide.", "Coordinates of k are in the reciprocal axes of the conventional cell.", "The remaining notes are on the crystal's structure and ground state.", "With spin–orbit coupling a gap in r²SCAN is usually too narrow, so it needn't be nearer the real one than the gap without."], "caution": "Some of these results are doubtful; see the notes after them.", "values": {"refractive_index_at_long_wavelengths": 2.08, "electronic_permittivity": 4.32, "refractive_index_at_589_nm": 2.13, "refractive_index_at_589_nm_by_polarisation": {"at 29° from b": 2.11, "at 58° from a": 2.14, "at 20° from c": 2.15}, "birefringence_at_long_wavelengths": 0.036, "birefringence_at_589_nm": 0.04, "abbe_number": 28, "onset_of_direct_absorption_at_1_per_μm_eV": 4.76, "onset_above_band_gap_eV": 0.09, "onset_of_direct_absorption_at_10_per_μm_eV": 5.13, "direct_absorption_at_589_nm_per_μm": 0, "efficiency_of_an_ideal_solar_cell_0.5_μm_thick_by_direct_absorption_percent": 0.0}, "structure": {"cell": {"a": 7.033, "b": 7.654, "c": 9.458, "alpha": 105.22, "beta": 95.47, "gamma": 112.55}, "sites": [["Bi", "1a", 0, 0, 0], ["Bi", "1a", 0.0526, 0.6395, 0.5483], ["Bi", "1a", 0.2096, 0.0744, 0.398], ["Bi", "1a", 0.6036, 0.4841, 0.7426], ["Bi", "1a", 0.7486, 0.9145, 0.5849], ["Bi", "1a", 0.8397, 0.5704, 0.1494], ["Zn", "1a", 0.4851, 0.773, 0.0287], ["As", "1a", 0.0661, 0.388, 0.8334], ["As", "1a", 0.3436, 0.5266, 0.2883], ["As", "1a", 0.4529, 0.0377, 0.8358], ["As", "1a", 0.7295, 0.1553, 0.3218], ["O", "1a", 0.0303, 0.4311, 0.0099], ["O", "1a", 0.0645, 0.1613, 0.7637], ["O", "1a", 0.0643, 0.8802, 0.178], ["O", "1a", 0.1521, 0.6085, 0.3086], ["O", "1a", 0.2429, 0.2725, 0.2249], ["O", "1a", 0.2991, 0.9369, 0.9483], ["O", "1a", 0.307, 0.5623, 0.8344], ["O", "1a", 0.3254, 0.9602, 0.6536], ["O", "1a", 0.4754, 0.5977, 0.4685], ["O", "1a", 0.5006, 0.6262, 0.1783], ["O", "1a", 0.5146, 0.0113, 0.3692], ["O", "1a", 0.5555, 0.2901, 0.9034], ["O", "1a", 0.6402, 0.9492, 0.828], ["O", "1a", 0.7209, 0.0442, 0.1381], ["O", "1a", 0.7404, 0.6885, 0.9597], ["O", "1a", 0.7473, 0.3899, 0.3567], ["O", "1a", 0.8511, 0.7379, 0.6917], ["O", "1a", 0.874, 0.3988, 0.7169], ["O", "1a", 0.947, 0.1773, 0.4329], ["O", "1a", 0.9511, 0.8129, 0.4363]], "relaxed_in": "r²SCAN", "starting_structure": "a guess, made by putting other elements into another crystal's structure, and relaxing or resizing it with learned potentials"}, "ground_state": {"method": "r²SCAN", "program": "dft", "energy_above_hull_meV_per_atom": 0, "magnetic_order": "none"}, "notes_on_the_results": {"notes": ["Every transition is moved up by 0.82 eV, which makes the least direct gap 4.73 eV, as in HSE06. The band gap in HSE06 is 4.67 eV, and without phonons nothing is absorbed between the two.", "The transition across r²SCAN's least direct gap, at a point near k = (0.42, 0.14, −0.14), is weak: its Kane energy 2|p|²/m is 0.26 eV, as a mean over polarisations. The first transition at that point whose mean Kane energy is 1 eV or more lies 0.63 eV higher.", "Some polarisation reaches 1 per μm at 4.74 eV, and at 4.87 eV all of them do, a spread of 0.13 eV. The first polarisation lies at 25° from b and the last at 37° from a, 82° apart.", "Up to 12 eV, the mean ε₂, smoothed by 0.1 eV, has a peak of 6.3 at 6.6 eV.", "Spin–orbit coupling, which is left out, narrows the least direct gap by 0.51 eV, and may move the onsets by as much.", "The remaining notes are on the crystal's structure and ground state.", "The ground state's band edges weren't searched for again with spin–orbit coupling, so its gap with that may be too wide.", "Without spin–orbit coupling, a wide gap in r²SCAN of an oxide of Bi is typically within about 10% of the measured edge of absorption."]}, "run_times": {"this_property": ["HSE06 single point with band energies (31 atoms, 18 k-points, bands at 9 k-points): 88 s on 16 vCPUs (AMD EPYC).", "r²SCAN single point with independent-particle optics (31 atoms, 48 k-points, 235 bands, k·p interpolation between the k-points): 87 s on 16 vCPUs (AMD EPYC).", "r²SCAN single point with independent-particle optics (31 atoms, 48 k-points, 1 k-point for the optics, 54 empty bands): 48 s on 16 vCPUs (AMD EPYC).", "Together these used 59 vCPU-minutes."]}}